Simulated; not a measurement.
{"formula": "Cu2CdSiS4", "space_group": "Pmn2_1", "property": "electronic permittivity and Born charges", "method": {"name": "HSE06 perturbation theory, with the ions held, on the structure from r²SCAN", "program": "dft", "known_error": "In our tests of HSE06 on 19 crystals without moments, the electronic permittivity was typically 2% from the measured one, and at worst 35% too low."}, "notes": ["The indices and the reflectance, at normal incidence, hold well below the gap and above the vibrations, and the polarisability is by Clausius and Mossotti's relation. A single permittivity is a mean over directions, and the single index and the reflectance follow from the mean electronic permittivity. The principal indices are listed lowest first, and the birefringence is their spread.", "Tensors have x along a and y in the plane of a and b, and a Born tensor is that of the atom at its site's listed position, with a row for each direction of the field. An element's sites are numbered in the structure's order.", "The structure's stability wasn't tested in HSE06.", "The remaining notes are on the crystal's structure and ground state.", "r²SCAN puts Cu's and Ag's filled d levels too high, so such a compound's gap is typically 0.6 to 1.1 eV too narrow, and can close."], "caution": "Some of these results are doubtful; see the notes after them.", "values": {"electronic_permittivity": 6.0, "refractive_index": 2.45, "principal_refractive_indices": [2.431, 2.434, 2.483], "birefringence": 0.051, "reflectance_below_the_gap": 0.177, "electronic_polarisability_Å3_per_formula_unit": 22.8, "electronic_permittivity_tensor": [[5.92, 0, 0], [0, 5.91, 0], [0, 0, 6.16]], "born_charges_e": [{"site": "Cu", "mean": 0.74, "tensor": [[0.71, -0.07, -0.04], [-0.01, 0.76, 0], [0.03, 0.02, 0.76]]}, {"site": "Cd", "mean": 2.29, "tensor": [[2.45, 0, 0], [0, 2.04, 0.07], [0, -0.18, 2.37]]}, {"site": "Si", "mean": 2.86, "tensor": [[2.83, 0, 0], [0, 2.74, -0.15], [0, 0.11, 3.0]]}, {"site": "S1", "mean": -1.68, "tensor": [[-1.03, 0, 0], [0, -2.13, -0.43], [0, -0.42, -1.89]]}, {"site": "S2", "mean": -1.66, "tensor": [[-1.01, 0, 0], [0, -1.48, 0.18], [0, 0.22, -2.48]]}, {"site": "S3", "mean": -1.64, "tensor": [[-2.33, -0.26, 0.21], [-0.16, -1.34, 0.23], [0.21, 0.2, -1.26]]}]}, "structure": {"cell": {"a": 7.61, "b": 6.439, "c": 6.241}, "sites": [["Cu", "4b", 0.2485, 0.1752, 0], ["Cd", "2a", 0, 0.3469, 0.4969], ["Si", "2a", 0, 0.6809, 0.9934], ["S", "2a", 0, 0.3589, 0.9041], ["S", "2a", 0, 0.7086, 0.3359], ["S", "4b", 0.2238, 0.8405, 0.8653]], "relaxed_in": "r²SCAN", "starting_structure": "a calculated one from the Materials Project"}, "ground_state": {"method": "r²SCAN", "program": "dft", "energy_above_hull_meV_per_atom": 0, "magnetic_order": "none"}, "notes_on_the_results": {"notes": ["The field's k-mesh was a little too coarse. So the response is corrected by two thirds of the change that r²SCAN shows from that mesh to a converged one, since HSE06's electronic permittivity changed by about that share in our tests. Uncorrected, its mean is 5.92.", "Where the gap without exact exchange is narrow or closed, as it is here, HSE06's electronic permittivity can be far off."]}, "run_times": {"this_property": ["HSE06 single point (16 atoms, 36 k-points): 2.5 min on 16 vCPUs (Intel Xeon).", "HSE06 DFPT permittivity and Born charges with their ground state (16 atoms, 36 k-points): 37 min on 16 vCPUs (AMD EPYC).", "r²SCAN DFPT permittivity and Born charges with their ground state, 2 runs (16 atoms): 2.0 min (36 k-points) and 11 min (72 k-points, 576-point k-mesh for the field's response in a reduced basis) on 16 vCPUs.", "Together these used 14 vCPU-hours."]}}